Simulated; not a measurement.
{"formula": "As2Se3", "space_group": "C2/m", "property": "a dopant's or impurity's charge states, levels and formation energy", "of": {"defect": "interstitial C"}, "series": ["Guests between the atoms in As2Se3 (C2/m)", "C between the atoms in different crystals"], "results": {"r²SCAN+rVV10": {"method": {"name": "r²SCAN+rVV10 supercell at one k-point, searched from several starting structures in PBEsol, corrected for its size, and set against HSE06's band edges, with the energies of the states that are stable or nearly so from a larger supercell of 100 atoms at four k-points", "program": "VASP 6.6.1 for the supercells and the alignment of the band edges, and our DFT code for the host's permittivities, gap in HSE06 and competing phases, with our own scripts for the search, the relaxations and the size correction", "known_error": "As it's run here, against 10 measured levels of interstitials (all in Si or Ge), this method was 0.08 eV off on average, or 7% of the gap (18% at worst), where guessing mid-gap is 27% off. Any that it didn't find in the gap (2) count as at its edge. That passed our mark. For impurities of all sorts it missed our pass mark in Ge, since it lacked over a fifth of the levels and it often mistook the change from one guest to another: 29 levels were 24% of the gap off on average, and mostly too high. The tests of the method as it's run here weren't blind: the calculation, and our rules for which values count, were refined after results on those cases had been seen, though nothing was fitted to them. Formation energies were checked only for 8 interstitial 3d metals in Si, and were 0.43 eV (16%) from measured ones on average, and mostly too low.", "formation_energies": "They are VASP's, all raised by 0.01 eV, which is our DFT code's difference from it on single points at a charge of −2, each with its own elements. That is because VASP's PAW files here are lighter."}, "values": {"host_band_gap_in_HSE06_eV": 1.06, "stable_charges": [2, -2], "transition_levels": [{"charges": "+2/-2", "above_valence_band_eV": 0.46, "below_conduction_band_eV": 0.6}], "formation_energy_with_fermi_level_at_valence_band_top_eV": {"+4": 2.33, "+3": 2.48, "+2": 2.3, "+1": 2.98, "0": 3.36, "-1": 3.81, "-2": 4.15}, "formation_energy_with_fermi_level_in_mid_gap_eV": 3.09, "growth_for_these_energies": {"favours_the_defect": "most", "chemical_potentials_from_elements_at_0_K_eV": {"C": 0.0}, "in_equilibrium_with": ["elemental C"]}, "capture_of_a_carrier": {"check_of_the_relaxation_energy": {"method": "r²SCAN+rVV10 in VASP, on its own structures, corrected for each cell's size", "in_the_first_supercell_at_one_k_point_eV": 0.47, "in_100_atoms_with_four_k_points_eV": 0.45}, "charge_before": 1, "captures": "hole", "zero_phonon_line_eV": 0.68, "relaxation_energy_eV": 0.47, "mean_phonon_energy_meV": null, "huang_rhys_factor": null, "classical_barrier_to_nonradiative_capture_eV": null, "emission_peak_if_radiative_eV": null, "emission_width_at_300_K_eV": null}}, "bader_charges": {"method": "Bader's partition of r²SCAN+rVV10's density in our DFT code, on VASP's structures and spins, in units of e. They are usually much smaller than formal charges.", "by_the_cell's_charge": {"+2": {"guest": -0.65, "nearest_neighbours": [{"element": "As", "count": 1, "mean_charge": 0.74, "in_the_perfect_crystal": 0.66}, {"element": "Se", "count": 3, "mean_charge": -0.01, "in_the_perfect_crystal": -0.41}]}, "−2": {"guest": -1.04, "nearest_neighbours": [{"element": "As", "count": 3, "mean_charge": 0.68, "in_the_perfect_crystal": 0.54}, {"element": "Se", "count": 1, "mean_charge": -0.08, "in_the_perfect_crystal": -0.42}]}}}, "second_code": {"method": "Our DFT code repeated the stable states in r²SCAN+rVV10 as single points on VASP's structures and spins, with its own PAW files and its own energies of the elements. It then searched each for a lower electronic state, with the spin free and the atoms held. The structures, the band edges, any change in a larger supercell and any hydrogen-like estimate are taken from the first calculation, so those aren't checked.", "levels_above_valence_band": {"(+2/−2)": {"VASP_eV": 0.46, "dft_eV": 0.47, "difference_as_percent_of_the_gap": 0.3}}, "formation_energy_from_the_elements_in_mid_gap": {"VASP_eV": 3.08, "dft_eV": 3.09, "difference_as_percent": 0.5}, "search_by_charge": {"+2": "It found no state more than 0.05 eV lower.", "−2": "It found no state more than 0.05 eV lower."}}}, "HSE06": {"method": {"name": "HSE06 supercell at one k-point, with the atoms relaxed from where r²SCAN+rVV10 left them after a search in PBEsol, and corrected for its size, with r²SCAN+rVV10's changes of energy in a larger supercell of 100 atoms at four k-points", "program": "Our DFT code, after the semilocal runs in VASP 6.6.1, with our own scripts for the search, the relaxations and the size correction", "known_error": "As it's run here, against 9 measured levels of interstitials (all in Si or Ge), this method was 0.13 eV off on average, or 12% of the gap (28% at worst), where guessing mid-gap is 26% off. Any that it didn't find in the gap (2) count as at its edge. That missed our pass mark, since it lacked over a fifth of the levels. It gave no value for 1 more. For impurities of all sorts it missed our pass mark in Ge, since it lacked over a fifth of the levels and it often mistook the change from one guest to another: 30 levels were 24% of the gap off on average, and mostly too high. The tests of the method as it's run here weren't blind: the calculation, and our rules for which values count, were refined after results on those cases had been seen, though nothing was fitted to them."}, "values": {"host_band_gap_eV": 1.02, "stable_charges": [4, 2, -2], "transition_levels": [{"charges": "+4/+2", "above_valence_band_eV": 0.1, "below_conduction_band_eV": 0.92}, {"charges": "+2/-2", "above_valence_band_eV": 0.51, "below_conduction_band_eV": 0.51}]}}, "DD-RSH-CAM": {"method": {"name": "DD-RSH-CAM supercell at one k-point, with the atoms relaxed from where r²SCAN+rVV10 left them after a search in PBEsol, and corrected for its size, with r²SCAN+rVV10's changes of energy in a larger supercell of 100 atoms at four k-points", "program": "Our DFT code, after the semilocal runs in VASP 6.6.1, with our own scripts for the search, the relaxations and the size correction", "known_error": "As it's run here, against 9 measured levels of interstitials (all in Si or Ge), this method was 0.23 eV off on average, or 20% of the gap (54% at worst), and mostly too high, where guessing mid-gap is 26% off. Any that it didn't find in the gap (2) count as at its edge. That missed our pass mark, since it lacked over a fifth of the levels. It gave no value for 1 more. For impurities of all sorts it missed our pass mark in Ge, since it lacked over a fifth of the levels and it often mistook the change from one guest to another: 30 levels were 23% of the gap off on average, and mostly too high. The tests of the method as it's run here weren't blind: the calculation, and our rules for which values count, were refined after results on those cases had been seen, though nothing was fitted to them."}, "values": {"host_band_gap_eV": 0.94, "stable_charges": [4, 2, -2], "transition_levels": [{"charges": "+4/+2", "above_valence_band_eV": 0.03, "below_conduction_band_eV": 0.91}, {"charges": "+2/-2", "above_valence_band_eV": 0.44, "below_conduction_band_eV": 0.5}]}}}, "agreement": "The functionals r²SCAN+rVV10, HSE06 and DD-RSH-CAM agree that this defect can turn positive (a donor level) or negative (an acceptor level), but not on its charges: in r²SCAN+rVV10 it is stable at a charge of +2 and −2; in HSE06 and DD-RSH-CAM at +4, +2 and −2. A level counts here however deep it is, and needn't dope the crystal. Of the levels that can be compared, (+2/−2) differs most: r²SCAN+rVV10, HSE06 and DD-RSH-CAM put it 43%, 50% and 47% of the way up their gaps, and differ by 7% of the gap. These results aren't independent: the hybrids start from r²SCAN+rVV10's structures and spins, or from each other's, and try no other charge, and r²SCAN+rVV10 takes HSE06's band edges.", "formation_energy_from_the_elements_in_mid_gap": {"about": "The guest comes from its element at 0 K, and any atom that it replaces returns to its own, so no compound limits their chemical potentials. The Fermi level is in the middle of HSE06's gap, and each method has its own lowest charge there. The elements have r²SCAN's structures and magnetic orders in each method, but for weak moments and moves worth under 0.05 eV, and any change that r²SCAN found in a larger supercell is added in each. Unless it's noted otherwise, the r²SCAN and rev-vdW-DF2 values are VASP's, shifted by our DFT code's difference from it on single points in r²SCAN. The HSE06 value comes from the same code and supercells as its levels, with no dispersion forces. The rev-vdW-DF2 value comes from single points in VASP on r²SCAN's structures and spins, at each charge within 0.5 eV of the lowest in r²SCAN. HSE06's and rev-vdW-DF2's formation energies haven't been checked against measurements.", "r²SCAN+rVV10": {"program": "VASP, shifted towards our DFT code", "charge": -2, "energy_eV": 3.09}, "HSE06": {"program": "our DFT code", "charge": -2, "energy_eV": 3.16, "by_charge_with_fermi_level_at_valence_band_top_eV": {"+4": 1.94, "+2": 2.15, "−2": 4.18}}, "rev-vdW-DF2": {"program": "VASP, shifted towards our DFT code", "charge": -2, "energy_eV": 3.24}, "agreement": {"on_the_sign": "they agree", "spread_eV": 0.15, "spread_as_percent_of_the_mean_size": 5}}, "explaining_quantities": {"about": "These are for the first supercell, and the charges that came out stable, except those whose energy is only an estimate. Each functional relaxes from the last one's structure, and stops once it's predicted to gain under 8 meV more (16 in r²SCAN, after its first step), so distances may be a few hundredths of an Å off its own minimum, or still the last one's. One k-point can split bonds that should be equal, by as much as 6% for a soft centre in a narrow gap, and so a splitting of that size doesn't show a real distortion. A guest's move off its site may be false too. Orbitals are Kohn–Sham ones at the supercell's one k-point, which misses the band edges, and count from that functional's own valence-band top with no correction for the cell's charge, so they aren't transition levels. The nearest atoms needn't all be bonded.", "host_band_edges_on_r²SCAN+rVV10's_structure_with_the_mean_potentials_aligned": {"r²SCAN+rVV10": {"valence_band_top_eV": 0.0, "conduction_band_bottom_eV": 0.74}, "HSE06": {"valence_band_top_eV": -0.15, "conduction_band_bottom_eV": 0.91}}, "host_static_permittivity_in_r²SCAN_principal_values": [13.2, 77.5, 100.7], "r²SCAN+rVV10": {"moments_and_shares": "within VASP's atomic spheres", "by_charge": {"+2": {"nearest_atoms_Å": {"Se": [1.96, 2.01, 2.01], "As": [2.06]}, "largest_move_of_a_host_atom_Å": 1.48, "the_cell's_moment_μB": 0, "highest_filled_orbital": {"eV": -0.19, "percent_on_the_guest": 1}, "lowest_empty_orbital": {"eV": 0.94, "percent_on_the_guest": 1}}, "-2": {"nearest_atoms_Å": {"Se": [1.9], "As": [2.0, 2.05, 2.05]}, "largest_move_of_a_host_atom_Å": 0.89, "the_cell's_moment_μB": 0, "highest_filled_orbital": {"eV": -0.05, "percent_on_the_guest": 2}, "lowest_empty_orbital": {"eV": 1.12, "percent_on_the_guest": 0}}}}, "HSE06": {"moments_and_shares": "Hirshfeld's and Voronoi's, in our DFT code", "by_charge": {"+4": {"nearest_atoms_Å": {"As": [1.94], "Se": [1.97, 1.97, 1.99]}, "largest_move_of_a_host_atom_Å": 1.09, "the_cell's_moment_μB": 0, "highest_filled_orbital": {"eV": -0.19, "percent_on_the_guest": 0}, "lowest_empty_orbital": {"eV": 1.17, "percent_on_the_guest": 1}}, "+2": {"nearest_atoms_Å": {"Se": [1.95, 1.98, 1.98], "As": [2.03]}, "largest_move_of_a_host_atom_Å": 1.48, "the_cell's_moment_μB": 0, "highest_filled_orbital": {"eV": -0.2, "percent_on_the_guest": 1}, "lowest_empty_orbital": {"eV": 1.31, "percent_on_the_guest": 1}}, "-2": {"nearest_atoms_Å": {"Se": [1.9], "As": [2.0, 2.03, 2.03]}, "largest_move_of_a_host_atom_Å": 0.9, "the_cell's_moment_μB": 0, "highest_filled_orbital": {"eV": -0.05, "percent_on_the_guest": 2}, "lowest_empty_orbital": {"eV": 1.45, "percent_on_the_guest": 0}}}}, "DD-RSH-CAM": {"moments_and_shares": "Hirshfeld's and Voronoi's, in our DFT code", "by_charge": {"+4": {"nearest_atoms_Å": {"As": [1.94], "Se": [1.96, 1.97, 2.0]}, "largest_move_of_a_host_atom_Å": 1.09, "the_cell's_moment_μB": 0, "highest_filled_orbital": {"eV": -0.18, "percent_on_the_guest": 0}, "lowest_empty_orbital": {"eV": 1.04, "percent_on_the_guest": 1}}, "+2": {"nearest_atoms_Å": {"Se": [1.95, 1.99, 1.99], "As": [2.04]}, "largest_move_of_a_host_atom_Å": 1.48, "the_cell's_moment_μB": 0, "highest_filled_orbital": {"eV": -0.2, "percent_on_the_guest": 1}, "lowest_empty_orbital": {"eV": 1.22, "percent_on_the_guest": 1}}, "-2": {"nearest_atoms_Å": {"Se": [1.9], "As": [1.99, 2.03, 2.04]}, "largest_move_of_a_host_atom_Å": 0.89, "the_cell's_moment_μB": 0, "highest_filled_orbital": {"eV": -0.05, "percent_on_the_guest": 2}, "lowest_empty_orbital": {"eV": 1.37, "percent_on_the_guest": 0}}}}}, "structure": {"host": {"relaxed_in": "r²SCAN+rVV10", "relaxed_by": "our DFT code", "cell": {"a": 13.681, "b": 3.733, "c": 9.505, "beta": 94.74}, "sites": [["As", "4i", 0.1153, 0, 0.4327], ["As", "4i", 0.2954, 0, 0.8623], ["Se", "4i", 0.131, 0, 0.966], ["Se", "4i", 0.2728, 0, 0.3345], ["Se", "4i", 0.4666, 0, 0.7111]], "starting_structure": "a measured one from the Crystallography Open Database"}, "defect_in_r²SCAN+rVV10": {"supercell_vectors_Å": [[-0.808, 0.0, 9.471], [6.841, -9.333, 0.016], [6.841, 9.333, 0.016]], "the_16_nearest_atoms_from_the_guest_by_charge_Å": {"+2": [["Se", 1.6, 0.01, -1.14], ["Se", 0.23, 1.64, 1.13], ["Se", 0.22, -1.64, 1.15], ["As", -1.78, 0.01, -1.03], ["Se", -1.34, -1.96, -2.43], ["Se", -1.33, 2.0, -2.42], ["Se", -3.1, 0.0, 1.51], ["As", -1.78, 1.78, 2.54], ["As", -1.87, -1.89, 2.44], ["As", 1.06, -1.93, -3.03], ["As", 1.06, 1.97, -3.07], ["As", -0.52, -3.84, -0.51], ["As", -0.56, 3.85, -0.49], ["As", 1.86, 0.03, 3.63], ["Se", -0.45, 0.03, 4.34], ["Se", 1.86, -3.73, -1.47]], "-2": [["Se", -0.67, 0.01, 1.78], ["As", 1.97, -0.01, -0.35], ["As", -0.99, -1.57, -0.86], ["As", -0.99, 1.58, -0.86], ["Se", 1.01, -1.95, -2.17], ["Se", 1.0, 1.96, -2.19], ["Se", -2.26, 0.01, -2.32], ["Se", 2.87, -1.72, 1.35], ["Se", 2.86, 1.73, 1.37], ["As", 0.6, 1.91, 3.03], ["As", 0.59, -1.91, 3.03], ["As", 0.06, 0.02, -3.86], ["Se", -0.16, -3.72, 1.12], ["Se", -0.16, 3.73, 1.11], ["Se", -3.95, 0.01, 1.48], ["As", 2.06, -3.75, 0.19]]}}}, "notes": {"on all the methods": ["Charges from +4 to −2 were calculated, in a supercell of 50 atoms whose images lie 9.5 Å apart. There, at one mean-value k-point, away from Γ, VASP relaxed 178 defect structures with PBEsol, and then, with r²SCAN+rVV10, the best at each charge that the defect held. A relaxation stops, often at its first step in the second functional, once it is predicted to gain under 4 meV more in the first or 8 meV in the second (16 after its first step), and that gain is counted. One that runs out of steps may have up to 50 meV left. The size correction (after Kumagai and Oba) uses a static permittivity of 13 to 101 by axis. Of the structures in PBEsol, 84 began from random places, at charges of +4, +3, +2, +1, 0, −1 and −2, and twelve of these came to no usable end. Where PBEsol left other forms near the best there, the lowest few were relaxed in r²SCAN+rVV10 too. Last, eleven in PBEsol began from the best structure of a nearby charge. That stage, with its finds carried to nearby charges, lowered the first supercell's own state by 0.08 eV at +4, 0.22 eV at +2 and 0.16 eV at −1. Since the first supercell's size can decide between close structures, five more of them, at charges of +4, +2, 0 and −2, were relaxed in r²SCAN+rVV10 in a larger one too. So were two that came of relaxing a winner's structure at a nearby charge in the first supercell, at charges of +1 and −2. For the charge 0 such a structure lies 0.29 eV (27% of HSE06's gap) below the earlier choice there, and about level with it in the first supercell. It takes that one's place in both cells. A structure that was replaced didn't go on to the hybrids, in which it could be the lower.", "Only its likeliest places and some random ones were calculated, so a lower one may have been missed.", "A guest that takes a host atom's site, and leaves that atom between the others, can count as this defect too, but the search often misses such forms. The values aren't compared with those of the two as separate defects, which may cost less.", "Only the nearest neighbours are listed, so longer bonds may be left out.", "Every value leaves out spin–orbit coupling, which in r²SCAN+rVV10 hardly changes the host's gap.", "The host was relaxed with its symmetry kept. On a coarser k-mesh that both codes took, VASP's gap with the supercell's PAW files differs from our DFT code's in HSE06 by −0.013 eV (−1.2%), and in DD-RSH-CAM by +0.009 eV (+0.9%).", "DD-RSH-CAM's share of exact exchange comes from the electronic permittivity in r²SCAN, and wasn't made self-consistent. Fitted to the screening in the random-phase approximation on r²SCAN's bands, its inverse range is 1.22 Å⁻¹.", "The search can still miss a lower structure. In 91 settled defects of a random sample, twelve further random starting structures at each charge that they held lowered the least energy at some Fermi level by over 0.1 eV in 11, in r²SCAN's first supercell. The median of those falls was 0.4 eV (17% of the gap), and the largest 1.9 eV. Counting unstable charges too, 27 of 424 states fell by over 0.1 eV. This record's values include no such further random structures.", "At a charge of +4, +2 and −1, the stage with random starts replaced the search's earlier state, for a gain of under 0.5 eV. That earlier state may not have gone on to any larger supercell or hybrid, where it could be the lower. ", "To scale any error here, 0.1 eV is 9.4% of this crystal's gap in HSE06. The tests and other runs of ours that the methods' notes cite mostly used earlier builds of the programs."], "on r²SCAN+rVV10": ["Aligned by the mean electrostatic potential, HSE06's valence-band top lies 0.15 eV below r²SCAN+rVV10's, and its conduction-band bottom 0.17 eV above r²SCAN+rVV10's, whose gap is 0.74 eV with the supercell's settings. Unless it is said below, a deep level stays put while those edges move, so its depth changes by that edge's shift.", "With r²SCAN+rVV10, VASP also relaxed the states that are stable or nearly so in a larger supercell, of 100 atoms whose images lie 13.7 Å apart, and corrected them likewise. That changed their energies by +0.40 eV at +4, +0.14 eV at +3, +0.13 eV at +2, +0.05 eV at +1, +0.16 eV at 0, +0.11 eV at −1 and +0.18 eV at −2. In that cell they and the perfect crystal were last relaxed with four k-points in place of one, which by itself changed their energies by up to 0.05 eV, except that a state with a trapped or a widely spread carrier kept one, and takes that change from a state without it. The results include those changes, while the structures and the relaxation that follows a capture are the first cell's. Any other charge takes the change of the nearest one that was repeated, or of that one's earlier structure where the larger cell chose another. Counting from the valence-band top, and with the structures that the larger cell chose, the first cell alone gave (+4/+2) at 0.13 eV; (+2/−2) at 0.45 eV. A still larger cell might move the formation energy by up to as much again, either way.", "The level (+2/−2) takes more than one electron at once (negative U), and there the charge +1 lies 0.21 eV higher, 0 lies 0.13 eV higher and −1 lies 0.13 eV higher.", "At a charge of +2, it has 3 Se at 1.96 to 2.01 Å and 1 As at 2.06 Å, and one As atom has moved 1.5 Å away from it. At a charge of −2, it has 1 Se at 1.90 Å and 3 As at 2.00 to 2.05 Å, and one Se atom has moved 0.9 Å away from it.", "At a charge of +4 it or the atoms near it can rearrange, but the best such structure that was found misses being stable by 0.03 eV where it comes nearest: it has 1 As at 1.95 Å and 3 Se at 1.99 Å, and one As atom has moved 1.1 Å away from it.", "At a charge of +1 the defect can capture a hole from the valence-band top, which frees 0.68 eV. The atoms then rearrange, by 22.6 amu^½ Å in mass-weighted distance, and give 0.47 eV to phonons, so the emission peaks at 0.21 eV. An atom moves by 1.5 Å or more, even to the nearest copy of the final structure. Any error in HSE06's gap passes into these energies. This capture is at the level (+2/+1), 0.68 eV above the valence-band top and 0.38 eV below the conduction-band bottom. That isn't among the levels above, since the state at a charge of +1 misses being stable by 0.21 eV where it comes nearest. In that state, with one unpaired electron and 39% of the atoms' spin on one C, it has 2 Se at 1.86 to 1.90 Å and 1 As at 1.89 Å, and one As atom has moved 1.0 Å away from it. With the atoms held, the captured hole's level lies near its band as the supercell's own run has that, which needn't be at the edge from which these energies count. So it may be mixed with that band's states, which would weaken the forces, and the phonons' energy, the Huang–Rhys factor and any emission's width aren't settled. One pair of parabolas doesn't describe so long a move, so the phonons' energy, the Huang–Rhys factor and the barrier can't be trusted. By these energies so much of what the capture frees goes to phonons that it would hardly give light, so its peak is only for information. In our tests of an earlier version of this method in GaN, emission peaks were 0.15 to 0.9 eV too low, or 4 to 26% of its gap.", "At a charge of +3, where it isn't stable, the last carriers may be the band's own, which only so small a cell holds near the defect.", "The chemical potentials rest on energies at 0 K in r²SCAN+rVV10, by our DFT code, of the elements, the host and any competing phases, each relaxed within its symmetry and searched for lower magnetic states in small cells. Those phases were picked from lists of known and predicted crystals by earlier calculations and learned potentials' estimates, so one may have been missed. Unmeasured cells that seem to be only the host with a little of the guest weren't counted."], "on HSE06": ["Our DFT code then relaxed the perfect cell and eight of the defect's structures in HSE06, on the same lattice but without dispersion forces. The perfect cell's atoms moved by up to 0.04 Å, which gained 0.10 eV, and the defect's structures were given the same moves beforehand. The valence-band top and the gap of 1.02 eV are HSE06's by our DFT code for the crystal's own cell, whose atoms were relaxed likewise, but on a k-mesh and with its symmetry kept. That narrowed the gap by 0.04 eV.", "At each structure's end our DFT code searched for a lower electronic state, with the net spin free. The atoms were held in that search, so it can miss a state that is lower only once they have moved. For the states that count it found none more than 0.03 eV lower.", "With r²SCAN+rVV10, VASP also relaxed the states that are stable or nearly so in a larger supercell, of 100 atoms whose images lie 13.7 Å apart, and corrected them likewise. That changed their energies by +0.40 eV at +4, +0.14 eV at +3, +0.13 eV at +2, +0.05 eV at +1, +0.16 eV at 0, +0.11 eV at −1 and +0.18 eV at −2. In that cell they and the perfect crystal were last relaxed with four k-points in place of one, which by itself changed their energies by up to 0.05 eV, except that a state with a trapped or a widely spread carrier kept one, and takes that change from a state without it. HSE06 wasn't run in that cell, and its energies at those charges are given the same changes. Any other charge takes the change of the nearest one that was repeated, or of that one's earlier structure where the larger cell chose another.", "As the Fermi level rises through the gap, the defect's charge goes from +4 to +2, then −2. (+4/+2) lies 0.10 eV above the valence-band top and 0.92 eV below the conduction-band bottom. It takes more than one electron at once (negative U), and there the charge +3 lies 0.18 eV higher. (+2/−2) lies 0.51 eV above the valence-band top and 0.51 eV below the conduction-band bottom. It takes more than one electron at once (negative U), and there the charge +1 lies 0.31 eV higher, 0 lies 0.23 eV higher and −1 lies 0.24 eV higher.", "Counting from the valence-band top, the study from r²SCAN+rVV10's energies, in HSE06's gap of 1.06 eV on r²SCAN's structure, has (+2/−2) at 0.46 eV.", "At a charge of +2, it has 3 Se at 1.95 to 1.98 Å and 1 As at 2.03 Å, and one As atom has moved 1.5 Å away from it. At a charge of +4, it has 1 As at 1.94 Å and 3 Se at 1.97 to 1.99 Å, and one As atom has moved 1.1 Å away from it. At a charge of −2, it has 1 Se at 1.90 Å and 3 As at 2.00 to 2.03 Å, and one Se atom has moved 0.9 Å away from it.", "At a charge of 0 it can rearrange, but the best such structure that was found misses being stable by 0.23 eV where it comes nearest: it has 1 Se at 1.77 Å and 2 As at 1.96 Å, and one Se atom has moved 0.9 Å away from it.", "The defect's own relaxation in HSE06 gained 0.04 eV at +4, 0.06 eV at +3, 0.07 eV at +2, 0.04 eV at +1, 0.05 eV at 0, 0.05 eV at −1 and 0.05 eV at −2.", "The following capture's numbers are only for information, and aren't settled, since one of its two states isn't counted as stable. At a charge of +4 the defect can capture an electron from the conduction-band bottom, which frees 0.74 eV. Its luminescence isn't settled, since in one parabola the forces would account for under half of the relaxation within the cell (as where a bond forms or breaks, or more rarely where one k-point sets the two states' unlike orientations apart in energy), so these numbers are only for information. The atoms then move, by 16.6 amu^½ Å in mass-weighted distance, and give 0.37 eV to phonons, so the emission peaks at 0.37 eV. Of that relaxation, 0.03 eV is the correction for the cell's size, mostly for the ions' polarisation beyond it. The motion and its forces are only those within the cell. By the forces that set off that motion, the phonons' mean energy is 18 meV, and so the Huang–Rhys factor is 21. That makes the band 0.19 eV wide at half its height in the cold, and 0.33 eV at 300 K. The two states' parabolas cross 0.09 eV up, which is the classical barrier to capture without light. Any error in HSE06's gap passes into these energies. This capture is at the level (+4/+3), 0.29 eV above the valence-band top and 0.74 eV below the conduction-band bottom. That isn't among the levels above, since the state at a charge of +3 misses being stable by 0.18 eV where it comes nearest. In that state, with one unpaired electron and 43% of the atoms' spin on one Se and one As, it has 3 Se at 1.95 to 1.98 Å and 1 As at 2.00 Å, and one As atom has moved 1.3 Å away from it.", "That near the valence-band top, and at so high a charge, (+4/+2) may not lie in the gap at all, given the error of the correction for the cell's size."], "on DD-RSH-CAM": ["Our DFT code then relaxed the perfect cell and eight of the defect's structures in DD-RSH-CAM, on the same lattice but without dispersion forces. The perfect cell's atoms moved by up to 0.04 Å, which gained 0.06 eV, and the defect's structures were given the same moves beforehand. The valence-band top and the gap of 0.94 eV are DD-RSH-CAM's by our DFT code for the crystal's own cell, whose atoms were relaxed likewise, but on a k-mesh and with its symmetry kept. That narrowed the gap by 0.02 eV. DD-RSH-CAM's share of exact exchange falls from 100% at short range to 6% at long range, which is the inverse of the crystal's electronic permittivity, and is half way between at 0.4 Å.", "At each structure's end our DFT code searched for a lower electronic state, with the net spin free. The atoms were held in that search, so it can miss a state that is lower only once they have moved. For the states that count it found none more than 0.03 eV lower.", "With r²SCAN+rVV10, VASP also relaxed the states that are stable or nearly so in a larger supercell, of 100 atoms whose images lie 13.7 Å apart, and corrected them likewise. That changed their energies by +0.40 eV at +4, +0.14 eV at +3, +0.13 eV at +2, +0.05 eV at +1, +0.16 eV at 0, +0.11 eV at −1 and +0.18 eV at −2. In that cell they and the perfect crystal were last relaxed with four k-points in place of one, which by itself changed their energies by up to 0.05 eV, except that a state with a trapped or a widely spread carrier kept one, and takes that change from a state without it. DD-RSH-CAM wasn't run in that cell, and its energies at those charges are given the same changes. Any other charge takes the change of the nearest one that was repeated, or of that one's earlier structure where the larger cell chose another.", "As the Fermi level rises through the gap, the defect's charge goes from +4 to +2, then −2. (+4/+2) lies 0.03 eV above the valence-band top and 0.91 eV below the conduction-band bottom. It takes more than one electron at once (negative U), and there the charge +3 lies 0.12 eV higher. (+2/−2) lies 0.44 eV above the valence-band top and 0.50 eV below the conduction-band bottom. It takes more than one electron at once (negative U), and there the charge +1 lies 0.22 eV higher, 0 lies 0.20 eV higher and −1 lies 0.23 eV higher.", "Counting from the valence-band top, the study from r²SCAN+rVV10's energies, in HSE06's gap of 1.1 eV, has (+2/−2) at 0.46 eV. That puts (+2/−2) 0.60 eV below HSE06's conduction-band bottom.", "At a charge of +2, it has 3 Se at 1.95 to 1.99 Å and 1 As at 2.04 Å, and one As atom has moved 1.5 Å away from it. At a charge of +4, it has 1 As at 1.94 Å and 3 Se at 1.96 to 2.00 Å, and one As atom has moved 1.1 Å away from it. At a charge of −2, it has 1 Se at 1.90 Å and 3 As at 1.99 to 2.04 Å, and one Se atom has moved 0.9 Å away from it.", "At a charge of 0 it can rearrange, but the best such structure that was found misses being stable by 0.20 eV where it comes nearest: it has 1 Se at 1.78 Å and 2 As at 1.96 Å, and one Se atom has moved 0.9 Å away from it.", "The defect's own relaxation in DD-RSH-CAM gained 0.02 eV at +4, 0.04 eV at +3, 0.04 eV at +2, 0.03 eV at +1, 0.04 eV at 0, 0.03 eV at −1 and 0.02 eV at −2.", "The following capture's numbers are only for information, and aren't settled, since one of its two states isn't counted as stable. At a charge of +1 the defect can capture a hole from the valence-band top, which frees 0.66 eV. The atoms then rearrange, by 22.9 amu^½ Å in mass-weighted distance, and give 0.48 eV to phonons, so the emission peaks at 0.19 eV. An atom moves by 1.5 Å or more, even to the nearest copy of the final structure. By the forces that set off that motion, the phonons' mean energy is 21 meV, and so the Huang–Rhys factor is 23. That makes the band 0.23 eV wide at half its height in the cold, and 0.38 eV at 300 K. The two states' parabolas cross 0.02 eV up, which is the classical barrier to capture without light. Any error in DD-RSH-CAM's gap passes into these energies. This capture is at the level (+2/+1), 0.66 eV above the valence-band top and 0.27 eV below the conduction-band bottom. That isn't among the levels above, since the state at a charge of +1 misses being stable by 0.22 eV where it comes nearest. In that state, with one unpaired electron and 35% of the atoms' spin on one C, it has 2 Se at 1.87 Å and 1 As at 1.88 Å, and one As atom has moved 1.0 Å away from it.", "That near the valence-band top, and at so high a charge, (+4/+2) may not lie in the gap at all, given the error of the correction for the cell's size."]}, "run_times": ["HSE06 single point, with a search for lower states, in our DFT code, 2 runs (50 to 51 atoms): 549 to 690 s each on 8 vCPUs (Intel Xeon).", "HSE06 relaxation, with a search for lower states, in our DFT code, 10 runs (50 to 51 atoms): 421 to 2,462 s each on 8 vCPUs (AMD EPYC, Intel Xeon).", "HSE06 band edges of the host in our DFT code, 2 runs (10 atoms): 39 to 59 s each on 16 vCPUs (AMD EPYC).", "HSE06 relaxation of the host's own cell in our DFT code (10 atoms): 69 s on 8 vCPUs (AMD EPYC).", "DD-RSH-CAM single point, with a search for lower states, in our DFT code, 2 runs (50 to 51 atoms): 144 to 911 s each on 8 vCPUs (AMD EPYC, Intel Xeon).", "DD-RSH-CAM relaxation, with a search for lower states, in our DFT code, 10 runs (50 to 51 atoms): 512 to 4,744 s each on 8 vCPUs (Intel Xeon).", "DD-RSH-CAM band edges of the host in our DFT code, 2 runs (10 atoms): 50 to 63 s each on 16 vCPUs (AMD EPYC).", "DD-RSH-CAM relaxation of the host's own cell in our DFT code (10 atoms): 66 s on 8 vCPUs (AMD EPYC).", "HSE06 single point of a reference in our DFT code (4 atoms): 16 s on 8 vCPUs (AMD EPYC).", "r²SCAN+rVV10 single point, with a search for lower states, in our DFT code, 3 runs (50 to 51 atoms): 43 to 63 s each on 8 vCPUs (AMD EPYC, Intel Xeon).", "r²SCAN+rVV10 single point of a reference in our DFT code (4 atoms): 10 s on 8 vCPUs (Intel Xeon)."]}